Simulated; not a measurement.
{"material": "amorphous SiO₂/largely crystalline HfO₂ with an oxide layer of Ta, at 3.6×10¹⁴ cations/cm²", "family": "thinner and thicker dipole layers between amorphous silica and largely crystalline hafnia", "design": {"dopant": "Ta", "codopant": null, "share": 50, "cations": 4}, "added_cations_1e14_per_cm2": {"Ta": 3.63}, "method": "Learned potentials made this structure. NEP89 quenched the two films, and PET-MAD relaxed them, and then, with every mass set to 25 u, melted the middle of the stack at 5000 K, held it at 3200 K for 4.5 ps, cooled it to 1400 K in 9 ps and then to 100 K, and relaxed it. r²SCAN at 500 eV (PAW, Γ point, dipole correction) then relaxed it for up to 12 steps, towards 0.12 eV/Å. Atoms tagged 0 stayed where the potentials put them, and those tagged 2 moved as one body. The undoped stacks' and crystalline oxides' values were calculated beforehand in the DFT code, with the same PAW files. A threshold shift is the vacuum step of a blank, which is the same stack with a layer of HfO₂, less this stack's. The blank's layer has as many cations as this one. What HSE06 adds to the blank is taken from a blank with eight. No cell was tested for whether bonds still join the silica to the hafnia.", "check_against_measurements": "At this dose the method failed its check. With La, Al and Y, mean shifts from the blank were 0.165 V off, where predicting no shift gives 0.166, though the three came out in the measured order. From the stack with no layer, which wasn't the check's zero, they were 0.05 V off. The measured values were interpolated or scaled from other doses, and the other elements and quantities are unchecked at this one. Measured with Ta alone, in other stacks: about +0.1 V from a cap of unknown dose (Sato et al., VLSI Symposium 2008).", "limits": "There is no silicon channel, gate metal or fixed charge, and the layer was put at the interface by hand. The potentials have no explicit long-range electrostatics. PET-MAD's energies favour large dipoles more than r²SCAN's do, so it probably exaggerates differences between layers. The slab's free faces can set its gap. The melt's height is fixed by an assumed volume for each oxide, which the added thickness mostly repeats.", "note": "This is one small glass. Its step scatters from glass to glass by 0.6 to 1.2 V, depending on the layer, so only the mean of many is a prediction. A state's shares are as the DFT code divides it among the atoms, and another division would give other shares.", "zero_of_the_shifts": "The blank only adds HfO₂ to HfO₂, which should shift nothing, yet its vacuum step lies 0.21 ± 0.05 V from that of the stack with no layer, for an unknown cause. So the zero of these shifts is unsure by about that much, and those from the blank were mostly more negative than the measured ones.", "threshold_shift_of_all_cells_V": {"mean": -0.264, "standard_error": 0.068, "cells": 128, "mean_from_the_stack_with_no_layer": -0.051}, "r2SCAN": {"vacuum_step_hafnia_less_silica_eV": 0.428, "slab_gap_eV": 3.836, "highest_filled_state_shares": {"Si": 0.0, "O": 0.94, "Hf": 0.05, "Ta": 0.0}, "lowest_empty_state_shares": {"Si": 0.29, "O": 0.71, "Hf": 0.0, "Ta": 0.0}, "threshold_shift_V": -1.766, "largest_force_left_eV_per_angstrom": 0.082, "dopants": {"Ta": {"effective_coordination_number": 4.87, "oxygen_bond_angstrom": 1.928, "share_of_its_oxygens_on_Si": 0.24, "share_of_its_oxygens_on_Hf": 0.81}}, "Si_O_Si_bridges": 43, "oxygens_on_one_Si": 9, "O_O_bonds": 0}, "structure_from_the_learned_potentials": {"cell_angstrom": [10.5, 10.5, 28.0], "elements": "Si O O O O Si Si O O O Si O Si O O Si Si O Si Si O O O O O O O Si O O Si O O O O O O O Si O Si Si O O Si O Si O O O O Si O O O O Si O O O Si O O Si O O Si O O Si Si Si O O O O Hf O O Hf Hf O O O O O Hf O O O O O Hf O O O Hf O O O O O O Hf O O Hf Hf Hf O O O O O Hf O O Hf Hf Hf O O Hf O O Hf O O O O Hf Hf O O Hf O Hf O Hf Hf O Hf Hf O O O O Ta O Ta O Ta O O O O O Ta", "tags": "11111010010010001101010101001101001111001001101010010010000111100101101111211121121112111212112221221111212212122111111222222121212211222212222211111111111111", "positions_angstrom": [[7.413, 3.045, 13.707], [7.183, 9.619, 12.2], [10.386, 8.463, 15.208], [1.396, 6.745, 12.216], [7.98, 4.179, 12.67], [1.683, 9.349, 5.883], [9.14, 6.864, 9.606], [3.358, 4.165, 8.479], [4.925, 0.256, 5.64], [8.472, 8.186, 10.25], [9.61, 0.079, 6.067], [5.833, 0.377, 8.107], [4.8, 2.107, 10.89], [0.012, 7.313, 8.759], [5.95, 8.423, 5.311], [5.747, 9.278, 8.377], [7.127, 1.41, 9.245], [2.372, 4.231, 12.817], [7.364, 8.308, 6.155], [6.298, 0.375, 12.778], [2.105, 6.207, 7.726], [0.049, 4.415, 12.39], [8.967, 1.576, 5.889], [3.636, 3.96, 15.548], [4.511, 8.769, 7.432], [5.428, 8.714, 9.812], [7.072, 8.589, 7.738], [4.584, 9.181, 5.838], [9.602, 10.322, 11.378], [5.189, 0.701, 11.59], [1.116, 0.447, 8.188], [4.666, 3.28, 11.928], [8.209, 4.13, 6.579], [3.106, 8.949, 5.16], [9.217, 6.48, 13.445], [3.277, 8.009, 13.435], [7.589, 0.045, 9.833], [3.047, 8.349, 10.852], [8.014, 2.541, 6.811], [8.266, 6.064, 8.48], [8.252, 9.588, 11.006], [0.682, 6.831, 7.354], [0.907, 7.991, 6.276], [1.3, 9.465, 12.276], [4.449, 7.622, 10.54], [1.533, 2.036, 8.173], [0.693, 0.132, 11.295], [8.243, 2.182, 8.383], [1.681, 5.092, 10.267], [2.145, 10.183, 7.195], [6.48, 2.259, 6.403], [2.215, 8.156, 12.23], [10.131, 0.107, 7.625], [10.202, 5.732, 6.698], [8.2, 2.932, 15.105], [7.892, 6.78, 5.986], [8.597, 5.654, 6.93], [3.987, 2.076, 7.213], [8.492, 9.428, 5.748], [9.204, 5.838, 10.847], [1.43, 5.163, 11.89], [3.976, 6.354, 9.626], [6.122, 2.425, 9.891], [5.31, 1.259, 6.844], [0.48, 10.253, 5.189], [3.596, 1.92, 9.809], [3.064, 2.584, 8.411], [1.153, 10.439, 9.722], [5.256, 7.324, 11.911], [2.675, 5.5, 9.046], [4.746, 7.288, 13.486], [9.132, 5.282, 12.387], [1.992, 4.666, 17.613], [0.5, 2.492, 18.269], [1.945, 9.375, 21.027], [10.489, 0.926, 14.279], [6.569, 8.989, 16.039], [5.457, 0.034, 16.781], [8.944, 9.375, 21.025], [3.941, 0.606, 15.39], [1.888, 6.347, 18.721], [3.695, 9.049, 22.839], [5.771, 2.774, 17.421], [5.857, 8.068, 17.864], [8.606, 3.154, 17.804], [1.941, 1.403, 20.825], [3.882, 3.794, 17.534], [0.209, 0.208, 19.283], [3.819, 5.521, 19.194], [5.444, 4.124, 21.025], [2.97, 9.496, 15.491], [8.945, 4.127, 21.028], [1.998, 1.16, 18.614], [5.514, 0.106, 14.138], [3.694, 1.356, 22.779], [0.193, 6.608, 22.79], [3.696, 10.488, 21.309], [7.579, 5.594, 15.239], [7.194, 6.607, 22.785], [1.945, 4.127, 21.024], [0.381, 7.735, 18.198], [7.172, 0.558, 19.181], [3.15, 1.666, 16.911], [5.291, 1.142, 18.587], [0.197, 3.797, 22.838], [2.923, 7.486, 17.534], [5.444, 7.903, 22.415], [0.193, 10.49, 21.31], [7.275, 4.02, 16.545], [7.193, 3.798, 22.84], [0.537, 3.336, 15.329], [0.193, 9.051, 22.838], [8.942, 1.404, 20.828], [8.929, 5.422, 17.169], [1.155, 2.472, 13.665], [3.644, 2.583, 19.097], [0.038, 5.402, 19.193], [9.11, 1.41, 18.688], [9.129, 6.8, 18.625], [8.944, 7.904, 22.416], [8.945, 6.655, 20.831], [3.696, 6.607, 22.787], [5.444, 2.652, 22.414], [5.442, 1.402, 20.829], [0.194, 1.357, 22.781], [0.104, 4.076, 17.058], [7.192, 9.048, 22.839], [3.079, 1.953, 14.006], [5.442, 6.65, 20.832], [8.057, 9.679, 14.912], [8.944, 2.652, 22.414], [1.943, 7.904, 22.419], [0.874, 10.285, 16.834], [7.219, 5.873, 19.192], [0.195, 5.242, 21.316], [5.445, 9.374, 21.023], [3.695, 5.241, 21.314], [7.195, 1.356, 22.786], [1.56, 8.48, 16.442], [7.195, 5.239, 21.313], [1.943, 6.655, 20.834], [1.944, 2.652, 22.411], [7.196, 10.49, 21.312], [3.694, 3.798, 22.839], [4.519, 5.707, 13.699], [5.925, 3.373, 14.314], [5.494, 5.266, 17.239], [9.754, 10.299, 15.543], [0.344, 6.038, 15.874], [5.511, 6.49, 18.66], [3.668, 0.002, 19.181], [9.145, 6.667, 15.417], [8.296, 7.833, 16.856], [7.311, 1.66, 12.855], [1.01, 1.595, 11.824], [5.656, 7.896, 14.659], [8.805, 0.478, 17.004], [4.138, 3.89, 13.788]]}, "structure_after_r2SCAN": {"cell_angstrom": [10.5, 10.5, 28.0], "elements": "Si O O O O Si Si O O O Si O Si O O Si Si O Si Si O O O O O O O Si O O Si O O O O O O O Si O Si Si O O Si O Si O O O O Si O O O O Si O O O Si O O Si O O Si O O Si Si Si O O O O Hf O O Hf Hf O O O O O Hf O O O O O Hf O O O Hf O O O O O O Hf O O Hf Hf Hf O O O O O Hf O O Hf Hf Hf O O Hf O O Hf O O O O Hf Hf O O Hf O Hf O Hf Hf O Hf Hf O O O O Ta O Ta O Ta O O O O O Ta", "tags": "11111010010010001101010101001101001111001001101010010010000111100101101111211121121112111212112221221111212212122111111222222121212211222212222211111111111111", "positions_angstrom": [[7.39, 3.053, 13.596], [7.155, 9.609, 12.13], [10.406, 8.544, 15.024], [1.304, 6.843, 12.132], [7.938, 4.188, 12.545], [1.683, 9.349, 5.883], [9.145, 6.862, 9.59], [3.358, 4.165, 8.479], [4.925, 0.256, 5.64], [8.465, 8.164, 10.242], [9.61, 0.079, 6.067], [5.833, 0.377, 8.107], [4.788, 2.111, 10.856], [0.012, 7.313, 8.759], [5.95, 8.423, 5.311], [5.747, 9.278, 8.377], [7.146, 1.406, 9.256], [2.368, 4.368, 12.752], [7.364, 8.308, 6.155], [6.319, 0.38, 12.725], [2.105, 6.207, 7.726], [0.025, 4.473, 12.406], [8.967, 1.576, 5.889], [3.619, 4.033, 15.429], [4.511, 8.769, 7.432], [5.421, 8.73, 9.806], [7.072, 8.589, 7.738], [4.584, 9.181, 5.838], [9.62, 10.291, 11.364], [5.163, 0.719, 11.587], [1.116, 0.447, 8.188], [4.63, 3.35, 11.803], [8.209, 4.13, 6.579], [3.106, 8.949, 5.16], [9.094, 6.594, 13.26], [3.239, 7.956, 13.413], [7.624, 0.03, 9.792], [3.036, 8.373, 10.826], [8.014, 2.541, 6.811], [8.266, 6.064, 8.48], [8.267, 9.572, 10.984], [0.682, 6.831, 7.354], [0.907, 7.991, 6.276], [1.364, 9.566, 12.273], [4.433, 7.642, 10.524], [1.533, 2.036, 8.173], [0.695, 0.174, 11.269], [8.243, 2.182, 8.383], [1.643, 5.126, 10.237], [2.145, 10.183, 7.195], [6.48, 2.259, 6.403], [2.2, 8.207, 12.204], [10.131, 0.107, 7.625], [10.202, 5.732, 6.698], [8.187, 2.997, 14.984], [7.892, 6.78, 5.986], [8.597, 5.654, 6.93], [3.987, 2.076, 7.213], [8.492, 9.428, 5.748], [9.246, 5.784, 10.766], [1.376, 5.257, 11.853], [3.971, 6.363, 9.619], [6.122, 2.411, 9.87], [5.31, 1.259, 6.844], [0.48, 10.253, 5.189], [3.594, 1.879, 9.779], [3.064, 2.584, 8.411], [1.157, 10.414, 9.704], [5.25, 7.376, 11.883], [2.675, 5.5, 9.046], [4.753, 7.32, 13.455], [9.08, 5.307, 12.317], [1.958, 4.822, 17.435], [0.472, 2.63, 18.137], [1.93, 9.535, 20.842], [10.426, 1.024, 14.09], [6.558, 9.183, 15.88], [5.447, 0.212, 16.659], [8.928, 9.535, 20.84], [3.943, 0.787, 15.278], [1.869, 6.505, 18.526], [3.68, 9.209, 22.654], [5.739, 2.922, 17.268], [5.843, 8.238, 17.692], [8.597, 3.256, 17.638], [1.925, 1.562, 20.64], [3.866, 3.974, 17.412], [0.196, 0.326, 19.087], [3.802, 5.687, 19.004], [5.429, 4.283, 20.84], [2.971, 9.691, 15.295], [8.93, 4.287, 20.844], [1.977, 1.326, 18.47], [5.572, 0.124, 14.108], [3.678, 1.516, 22.594], [0.178, 6.768, 22.605], [3.68, 10.648, 21.124], [7.539, 5.64, 15.061], [7.179, 6.767, 22.6], [1.93, 4.287, 20.839], [0.362, 7.838, 17.921], [7.16, 0.687, 19.007], [3.123, 1.802, 16.785], [5.271, 1.299, 18.442], [0.181, 3.957, 22.653], [2.913, 7.598, 17.298], [5.428, 8.062, 22.23], [0.178, 10.65, 21.125], [7.253, 4.12, 16.413], [7.177, 3.957, 22.655], [0.568, 3.345, 15.25], [0.178, 9.21, 22.653], [8.926, 1.563, 20.643], [8.876, 5.553, 17.025], [1.108, 2.576, 13.547], [3.63, 2.753, 18.952], [0.022, 5.562, 19.004], [9.09, 1.498, 18.5], [9.104, 6.951, 18.446], [8.928, 8.063, 22.231], [8.93, 6.814, 20.646], [3.68, 6.767, 22.602], [5.428, 2.811, 22.23], [5.426, 1.562, 20.644], [0.178, 1.517, 22.596], [0.066, 4.198, 16.916], [7.177, 9.208, 22.654], [3.052, 2.056, 13.847], [5.426, 6.81, 20.646], [8.074, 9.7, 14.689], [8.929, 2.812, 22.229], [1.928, 8.064, 22.234], [0.834, 10.403, 16.621], [7.201, 6.028, 19.01], [0.179, 5.402, 21.131], [5.43, 9.533, 20.838], [3.68, 5.4, 21.129], [7.179, 1.516, 22.601], [1.571, 8.63, 16.225], [7.179, 5.399, 21.128], [1.927, 6.814, 20.649], [1.929, 2.812, 22.226], [7.18, 10.65, 21.127], [3.678, 3.958, 22.654], [4.611, 5.734, 13.637], [5.881, 3.311, 14.18], [5.491, 5.414, 17.075], [9.73, 10.382, 15.363], [0.219, 6.008, 15.568], [5.499, 6.655, 18.48], [3.648, 0.152, 19.006], [9.067, 6.761, 15.245], [8.275, 7.962, 16.679], [7.333, 1.664, 12.737], [0.971, 1.677, 11.692], [5.656, 7.97, 14.597], [8.739, 0.536, 16.818], [4.124, 3.945, 13.679]]}, "run_times": ["melt and quench of 2 cells with the learned potential PET-MAD, 64 runs (158 atoms): 1,997 to 5,531 s each on 4 vCPUs (AMD EPYC, Intel Xeon).", "r²SCAN relaxation, 128 runs (158 atoms): 118 to 1,079 s each on 16 vCPUs (AMD EPYC, Intel Xeon).", "HSE06 single point, 4 runs (158 atoms): 459 to 984 s each on 16 vCPUs (AMD EPYC, Intel Xeon)."]}